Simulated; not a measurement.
{"formula": "BaCmAgPo3", "space_group": "Cmcm", "property": "Bader charges", "method": {"name": "r²SCAN+rVV10, with Bader's analysis of the density", "program": "our DFT code", "known_error": "In our tests on over 100 crystals, our DFT code's and VASP's mean charges of an element differed by 0.01 e in the median, and by about 0.3 e at most, in perchlorates, where our DFT code's match a calculation with all the electrons."}, "notes": ["Sites are numbered by element in the order of the structure's list, and are given only where an element's atoms differ by 0.05 e or more.", "A Bader charge is not an oxidation state: in a salt it's usually smaller, and in an alloy it also counts how the atoms share the space.", "Our own script averages the atoms' charges, and gives any maximum of the density on a bond between two like atoms of a non-metal or metalloid to those atoms.", "The values leave out spin–orbit coupling.", "The remaining notes are on the crystal's structure and ground state.", "Nearly all the compounds of Cm and Po from which the hull is built are copies of like elements' compounds, so a missing competing phase is likelier than usual.", "The ground state's band edges weren't searched for again with spin–orbit coupling, so its gap with that may be too wide. The ground state's two gaps alone don't show whether spin–orbit coupling has inverted the bands.", "Without spin–orbit coupling, the gap in r²SCAN+rVV10 of a compound of Pb, Bi or Po can be far wider than the real one, as it is in PbTe and Bi₂Te₃.", "With spin–orbit coupling a gap in r²SCAN+rVV10 is usually too narrow, unless the bands are inverted, so it needn't be nearer the real one than the gap without.", "r²SCAN+rVV10 can choose the wrong magnetic order, or give one to a crystal that really has none."], "values": {"mean_charges_e": {"Ba": 1.38, "Cm": 1.57, "Ag": -0.07, "Po": -0.96}, "charges_of_unlike_sites_e": {"Po1": -0.9, "Po2": -0.99}, "mean_basin_volumes_Å3": {"Ba": 29.3, "Cm": 22.9, "Ag": 23.7, "Po": 44.3}}, "structure": {"cell": {"a": 4.631, "b": 15.296, "c": 11.795}, "sites": [["Ba", "4c", 0, 0.2421, 0.25], ["Cm", "4a", 0, 0, 0], ["Ag", "4c", 0, 0.5327, 0.25], ["Po", "4c", 0, 0.9178, 0.25], ["Po", "8f", 0, 0.3571, 0.5521]], "relaxed_in": "r²SCAN+rVV10", "starting_structure": "a guess, made by putting other elements into another crystal's structure, with its cell estimated from like compounds, by learned potentials and a fit to DFT's volumes"}, "ground_state": {"method": "r²SCAN+rVV10", "program": "our DFT code", "energy_above_hull_meV_per_atom": 0, "magnetic_order": "antiferromagnetic"}, "run_times": {"this_property": ["Our DFT code, r²SCAN+rVV10 single point with Bader charges (24 atoms, 48 k-points, spin-polarised): 3.3 min on 16 vCPUs (Intel Xeon)."]}}